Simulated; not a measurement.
{"property": "XPS core-level shifts at a defect", "host": "wurtzite GaN", "formula": "GaN", "space_group": "P6_3mc", "defect": "Cd on a site of Ga next to F on a site of N", "symbol": "Cd_Ga–F_N(+1)", "charge": 1, "series": ["Core-level shifts of Cd in wurtzite GaN", "Core-level shifts of F in wurtzite GaN", "Core-level shifts of the host's atoms around a guest on a site of Ga next to F on a site of N in wurtzite GaN"], "method": "Every value is calculated by DFT, and not measured, in the plane-wave PAW program VASP 6.6.1. The cell has 156 sites, on a lattice from r²SCAN in our DFT code, with one mean-value k-point, a cutoff of 410 eV, a finer grid for the density than usual and the PAW files Cd, F, Ga_d_GW and N. The start is the lowest state of this charge in an earlier search of many sites, shapes and spins, in r²SCAN and HSE06. Its relaxation is in the meta-GGA r²SCAN, as a closed shell. That state's bonds, charges and core levels are used to choose at most three atoms, within 5.5 Å of the defect. On that structure, r²SCAN, the screened hybrid HSE06 and the GGA PBEsol give each one's binding energy as the difference of two total energies (ΔSCF), without and with a whole core hole. Its electron leaves the cell, the valence electrons relax, and the atoms and the other core electrons are held. The hole has no spin, and there is no spin–orbit coupling. Such an energy holds a constant of the PAW file, so only its shift is given, from a reference in the same supercell. Our own code aligns each cell with the perfect one by its far atoms' core levels, and takes out the potential of a charged defect's images, as Kumagai and Oba's point charges (Phys. Rev. B 89, 195205) in the crystal's calculated static permittivity. Bader charges are from critic2, with the smooth valence density summed in the whole density's basins, so they can differ from all-electron ones. The warm-ups start from neutral atoms' density, which in a charged cell draws a harmless warning from VASP's mixer (BRMIX).", "definitions": "A positive shift is to a higher binding energy. It's that between two peaks of one sample, with one Fermi level, in the limit of few defects. A defect that moves the Fermi level also moves all the peaks together, which isn't counted. A charged defect's own potential is counted, with no screening by free carriers or by a nearby defect of the other sign. The initial-state part is from the Kohn–Sham core level in the ground state, and the screening part is the rest, which is negative where the electrons screen the hole better than at the reference. The final state is the one that an SCF with a closed shell reached, and there are no satellites, widths or intensities. Few atoms lie beside a dilute defect, so a shift doesn't show that its peak could be seen. A small v is a vacancy.", "lab_check": "This method missed its lab check, whose mark was a mean miss of 25%. On 36 shifts of a host's atom with one or two known bonds changed, r²SCAN's mean miss was 0.63 eV, or 56% of the measured shifts' mean size (59% in HSE06 and 52% in PBEsol). Of the 34 that were measured at 0.3 eV or more, it gave 33 the right sign and 1 almost no shift, but it gave the smaller shift of Si–H in silicon the wrong sign. All are lines of O, C, Si, Ge or As, so no metal's line was checked, and none was measured at a lone defect in a bulk crystal. They are of the same bond at a surface, at an interface or in a film, where its strain, screening and charge differ. Our shift was too large in 13 of the 14 where our defect was charged (mostly O–H), and too small in 15 of the 22 where it was neutral. On 6 shifts between two forms of a guest, mostly in heavily doped or implanted samples, r²SCAN's mean miss was 2.55 eV (89%), with every sign right. Most of that miss is from two shifts in SiO₂ between forms of opposite charge, which it made about 2.5 times too large.", "known_error": "In our tests in r²SCAN, a cell about twice as large moved 35 shifts at 16 charged defects by a mean 0.02 eV (1.5% of their mean size) and at most 0.08, and 12 shifts at 6 neutral ones by a mean 0.04 eV (6%) and at most 0.15, at a deep defect in silicon. A cutoff of 600 eV with harder PAW files for the light elements moved 20 shifts by a mean 0.01 eV (0.7%). Like atoms' core levels in the perfect cells differ by up to 0.04 eV, and mostly by under 0.01, so a shift of under 0.1 eV means little. Searching 61 defects again, with three times the random moves, found a lower state at 7 of their 183 stable charges (4%).", "lines": [{"line": "Cd 3d", "atom": "Cd1", "which": "the defect's own Cd", "neighbours_in_r²SCAN": "3 N at 2.13 to 2.14 Å and 1 F at 2.39 Å", "Bader_charge_in_r²SCAN_e": 1.0, "against": "the line of Cd_Ga(-1) in the same crystal", "shift_eV": {"r²SCAN": 1.47, "HSE06": 1.51, "PBEsol": 1.4}, "agreement_between_methods": "The three methods agree on the sign. They span 0.11 eV, or 8% of their mean size.", "parts_in_r²SCAN_eV": {"initial_state": 1.39, "screening": 0.08}, "alignment_and_images_included_in_r²SCAN_eV": 0.65, "reference_sites_in_r²SCAN": [{"neighbours": "4 N at 2.18 Å", "Bader_charge_e": 0.98}]}, {"line": "F 1s", "atom": "F2", "which": "the defect's own F", "neighbours_in_r²SCAN": "3 Ga at 2.12 to 2.18 Å and 1 Cd at 2.39 Å", "Bader_charge_in_r²SCAN_e": -0.82, "against": "the line of F_N(+2) in the same crystal", "shift_eV": {"r²SCAN": -0.37, "HSE06": -0.38, "PBEsol": -0.37}, "agreement_between_methods": "The three methods agree on the sign. They span 0.01 eV, or 3% of their mean size.", "parts_in_r²SCAN_eV": {"initial_state": -0.45, "screening": 0.08}, "alignment_and_images_included_in_r²SCAN_eV": -0.35, "reference_sites_in_r²SCAN": [{"neighbours": "4 Ga at 2.19 to 2.28 Å", "Bader_charge_e": -0.83}]}, {"line": "N 1s", "atom": "N5", "which": "the N whose bonds the defect changes most, or one of several such, which is on or near a site of its own, 2.1 Å from the nearest part of the defect", "neighbours_in_r²SCAN": "3 Ga at 1.89 to 1.92 Å and 1 Cd at 2.13 Å", "Bader_charge_in_r²SCAN_e": -1.57, "against": "the line of N in the perfect crystal", "shift_eV": {"r²SCAN": -0.2, "HSE06": -0.2, "PBEsol": -0.16}, "agreement_between_methods": "The three methods agree on the sign. They span 0.04 eV, or 21% of their mean size.", "parts_in_r²SCAN_eV": {"initial_state": -0.15, "screening": -0.05}, "alignment_and_images_included_in_r²SCAN_eV": 0.3, "reference_sites_in_r²SCAN": [{"neighbours": "4 Ga at 1.95 Å", "Bader_charge_e": -1.61}]}], "structure_in_r²SCAN": {"shape": "One Cd lies on a 4-fold site of Ga, with 3 N at 2.13 to 2.14 Å and 1 F at 2.39 Å. One F lies 0.30 Å from a 4-fold site of N, with 3 Ga at 2.12 to 2.18 Å and 1 Cd at 2.39 Å. Those two atoms are 2.39 Å apart.", "largest_force_eV_per_Å": 0.03, "triplet_above_the_closed_shell_at_this_structure_and_k_point_eV": 2.94, "nearest_and_most_shifted_atoms": {"columns": "atom, x, y and z (Å from the defect's middle), Bader charge (e), and initial-state shift (eV; Cd 3d, F 1s, Ga 2p and N 1s) from its own site in the perfect crystal, or for one of the defect's own atoms from its reference", "rows": ["Cd1 -0.981 0.565 0.388 +1.00 +1.39", "F2 0.981 -0.565 -0.388 -0.82 -0.45", "Ga3 0.741 -2.507 0.422 +1.63 +1.21", "Ga4 2.545 0.608 0.427 +1.63 +1.21", "N5 -2.632 -0.547 -0.381 -1.57 -0.15", "N6 -0.838 2.554 -0.378 -1.57 -0.14", "N7 -0.844 0.485 2.521 -1.57 -0.07", "Ga8 0.736 -0.425 -2.545 +1.63 +1.20", "N9 2.344 -3.196 -0.296 -1.60 +0.59", "N10 3.945 -0.431 -0.298 -1.60 +0.60", "N11 2.343 0.505 -2.892 -1.61 +0.63", "N12 0.734 -2.282 -2.891 -1.61 +0.63", "Ga13 -2.455 3.294 0.338 +1.62 +0.13", "Ga14 -4.083 0.478 0.337 +1.62 +0.12", "Ga15 -2.459 -0.436 2.981 +1.62 +0.13", "Ga16 -0.853 2.346 2.981 +1.62 +0.13", "N17 0.738 -2.262 2.301 -1.60 +0.65", "N18 2.330 0.490 2.307 -1.60 +0.65", "N19 2.323 2.339 -0.301 -1.60 +0.65", "N20 -0.871 -3.176 -0.303 -1.60 +0.65", "N21 -0.876 0.507 -2.868 -1.60 +0.66"]}, "references": {"Cd_Ga(-1)": "One Cd lies on a 4-fold site of Ga, with 4 N at 2.18 Å.", "F_N(+2)": "One F lies on a 4-fold site of N, with 4 Ga at 2.19 to 2.28 Å."}, "primitive_cell_Å": ["3.1839 0.0000 0.0000", "-1.5920 2.7574 0.0000", "0.0000 0.0000 5.1846"], "supercell_matrix": [[3, -1, 1], [-2, -3, 2], [1, -2, -2]], "nearest_image_Å": 12.6}, "run_times": ["r²SCAN relaxation in VASP, with core levels and a triplet's single point, 3 runs (156 atoms): 1,129 to 1,542 s each on 16 vCPUs (AMD EPYC).", "r²SCAN relaxation of the perfect cell in VASP, with core levels (156 atoms): 701 s on 16 vCPUs (AMD EPYC).", "r²SCAN single point in VASP, and its Bader charges in critic2, 4 runs (156 atoms): 596 to 815 s each on 16 vCPUs (AMD EPYC).", "r²SCAN single points without a core hole and with each, in VASP, from a semilocal warm-up, 4 runs (156 atoms): 727 to 1,232 s each on 16 vCPUs (AMD EPYC).", "HSE06 single point without a core hole, in VASP, from a semilocal warm-up, 4 runs (156 atoms): 1,755 to 3,532 s each on 16 vCPUs (AMD EPYC, Intel Xeon).", "HSE06 single point with a core hole, in VASP, from a semilocal warm-up, 6 runs (156 atoms): 1,786 to 3,754 s each on 16 vCPUs (AMD EPYC, Intel Xeon).", "PBEsol single points without a core hole and with each, in VASP, from a semilocal warm-up, 4 runs (156 atoms): 472 to 1,590 s each on 16 vCPUs (AMD EPYC, Intel Xeon).", "PBEsol single point without a core hole, in VASP, from a semilocal warm-up (156 atoms): 181 s on 16 vCPUs (Intel Xeon)."]}